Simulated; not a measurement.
{"formula": "Ba2TiS4", "space_group": "Pnma", "property": "point defect", "of": {"defect": "interstitial S"}, "method": {"name": "DD-RSH-CAM supercell at one k-point, with the atoms held where r²SCAN+rVV10 left them after a search in PBEsol, and corrected for its size", "program": "VASP 6.6.1, with our DFT code for the band gap and the permittivities, and pydefect 0.10.1 for the correction"}, "notes": ["Charges from +2 to −2 were calculated, in a supercell of 56 atoms whose images lie 11.4 Å apart. There, at one mean-value k-point, away from Γ, VASP relaxed 16 defect structures with PBEsol, and then, with r²SCAN+rVV10, the best at each charge that the defect held. A relaxation stops, often at its first step in the second functional, once it is predicted to gain under 4 meV more in the first or 8 meV in the second, and that gain is counted. One that runs out of steps may have up to 50 meV left. The size correction (after Kumagai and Oba) uses a static permittivity of 12 to 20 by axis.", "Only its likeliest places were calculated, so a lower one may have been missed. Only the nearest neighbours are listed, so longer bonds may be left out.", "The remaining notes are on the crystal's structure and ground state.", "The gap in r²SCAN+rVV10 is typically 20 to 30% too narrow, by our tests."], "caution": "Some of these results are doubtful; see the notes after them.", "values": {"host_band_gap_eV": 3.58, "stable_charges": [2, 0, -2], "transition_levels": [{"charges": "+2/0", "above_valence_band_eV": 0.9, "below_conduction_band_eV": 2.68}, {"charges": "0/-2", "above_valence_band_eV": 2.95, "below_conduction_band_eV": 0.63}]}, "structure": {"cell": {"a": 9.083, "b": 6.815, "c": 12.329}, "sites": [["Ba", "4c", 0.0246, 0.25, 0.1734], ["Ba", "4c", 0.367, 0.25, 0.9168], ["Ti", "4c", 0.2721, 0.25, 0.5737], ["S", "4c", 0.0187, 0.25, 0.9067], ["S", "4c", 0.1927, 0.25, 0.4009], ["S", "8d", 0.1672, 0.5096, 0.6503]], "relaxed_in": "r²SCAN+rVV10", "starting_structure": "a measured one from the Crystallography Open Database"}, "ground_state": {"method": "r²SCAN+rVV10", "program": "our DFT code", "energy_above_hull_meV_per_atom": 0, "magnetic_order": "none"}, "notes_on_the_results": {"notes": ["VASP then ran DD-RSH-CAM on five of the defect's structures and on the perfect cell, with the atoms held. Those are the states that were stable in r²SCAN or might become so, and the hybrid hasn't tested any other charge. The valence-band top is the perfect cell's highest level, moved by r²SCAN's step from its k-point to the true top, and the gap of 3.6 eV is DD-RSH-CAM's by our DFT code. DD-RSH-CAM's share of exact exchange falls from 100% at short range to 19% at long range, which is the inverse of the crystal's electronic permittivity, and is half way between at 0.4 Å. Where a band edge is made of d levels whose shell isn't full, DD-RSH-CAM's gap can be far too wide: by 1 to 3 eV in the monoxides from MnO to NiO (Liu et al., 2020, J. Phys.: Condens. Matter 32, 015502). In our tests it is 0.7 eV too wide in TiO₂, whose shell is empty, and in LiCoO₂, whose cobalt has no moment, it is 6.5 eV where HSE06 gives 4.2.", "As the Fermi level rises through the gap, the defect's charge goes from +2 to 0, then −2. (+2/0) lies 0.90 eV above the valence-band top and 2.68 eV below the conduction-band bottom. It takes more than one electron at once (negative U), and there the charge +1 lies 0.55 eV higher. (0/−2) lies 2.95 eV above the valence-band top and 0.63 eV below the conduction-band bottom. It takes more than one electron at once (negative U), and there the charge −1 lies 0.24 eV higher.", "Counting from the valence-band top, the study from r²SCAN+rVV10's energies, in HSE06's gap of 3.0 eV, has (+2/0) at 0.45 eV; (0/−2) at 2.53 eV. That puts (+2/0) 2.51 eV and (0/−2) 0.42 eV below HSE06's conduction-band bottom.", "At a charge of −2, it has 1 Ti at 2.24 Å and 2 Ba at 2.80 to 3.02 Å, and one S atom has moved 1.0 Å away from it. At a charge of 0, it has 1 S at 2.11 Å and 1 Ti at 2.47 Å, and one S atom has moved 0.9 Å away from it. At a charge of +2, it has 2 S at 2.06 to 2.11 Å, and one S atom has moved 1.3 Å off its site.", "At a charge of 0, DD-RSH-CAM leaves a force of 0.7 eV/Å, net of any in the perfect cell, on an atom, so that state might gain up to some tenths of an eV by relaxing.", "Not every starting structure settled in the search for a distortion that traps a hole at a charge of −2, so a lower state at a charge of −1 may have been missed.", "The remaining notes are on the crystal's structure and ground state.", "Learned potentials relaxed some other structures of this formula and put them higher, and DFT didn't calculate them, so one may still be lower."], "on_the_method": {"known_error": "This sort of defect wasn't checked systematically, but donors' levels deeper than 0.1 eV were 0.4 eV from measured ones on average, and anion vacancies' 0.2 eV."}}, "run_times": {"this_property": ["Our DFT code, r²SCAN DFPT permittivity and Born charges with their ground state (28 atoms, 24 k-points, further k-points of its own for the field's response): 65 s on 16 vCPUs (AMD EPYC).", "Our DFT code, RPA@r²SCAN dielectric matrix at one q-point with its ground state (28 atoms, 2 k-points, 3,183 empty bands, 100 eV screening cutoff): 4.8 min on 16 vCPUs (AMD EPYC).", "Our DFT code, DD-RSH-CAM single point (28 atoms, 18 k-points): 3.8 min on 32 vCPUs (AMD EPYC).", "Our DFT code, DD-RSH-CAM's screened stand-in single point with band energies (28 atoms, 18 k-points, bands at 1 k-point): 4.7 min on 32 vCPUs (AMD EPYC).", "Our DFT code, r²SCAN single point (28 atoms, 18 k-points): 20 s on 4 vCPUs (AMD EPYC).", "Our DFT code, r²SCAN single point (28 atoms, 48 k-points): 13 s on 16 vCPUs (AMD EPYC).", "Our DFT code, r²SCAN single point with band energies, 2 runs (28 atoms, 18 k-points): 13 s (bands at 19 k-points) and 23 s (bands at 44 k-points) on 16 vCPUs (AMD EPYC).", "Our DFT code, HSE06 single point with band energies (28 atoms, 18 k-points, bands at 1 k-point): 3.7 min on 32 vCPUs (AMD EPYC).", "Our DFT code, r²SCAN single point with band energies (28 atoms, 32 k-points, bands at 4 k-points): 14 s on 16 vCPUs (AMD EPYC).", "Our DFT code, r²SCAN DFPT Γ-point phonons, permittivity and Born charges with their ground state (28 atoms, 24 k-points, further k-points of its own for the field's response): 1.8 min on 16 vCPUs (AMD EPYC).", "pydefect, finite-size charge corrections, 26 runs: 2 to 3 s each on 4 vCPUs (Intel Xeon), summing to 57 s.", "Its runs, timed or not, include those on the perfect crystal, and the semilocal search for the defect's structures."]}}